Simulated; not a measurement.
{"formula": "WAl12", "space_group": "Im-3", "property": "core-level shift in X-ray photoemission", "of": {"line": "W 4f", "reference": "tungsten, in space group 229"}, "method": {"name": "r²SCAN without spin–orbit coupling, with a core electron lifted to the Fermi level on one atom in a supercell of 52 atoms, and the valence electrons relaxed (ΔSCF). Our own script subtracts the reference crystal's result", "program": "VASP 6.6.1", "known_error": "In our tests on 43 lines of metals it missed the measured shifts by 0.3 eV on average, and Pd's and Pt's in intermetallics were about 0.6 too high."}, "notes": ["A positive shift is a higher binding energy than the reference's. The initial-state part is from the level's depth in the ground state, and the screening part is positive where the hole is screened less well than in the reference. Satellites, vibrations and surfaces are left out.", "The level's depth is from the crystal's own cell, and the screening part from two runs of the supercell with the same settings, with the hole and without. There the hole's atom is a species of its own, and the others may have softer PAW files.", "The reference was calculated at its measured structure."], "values": {"binding_energy_from_the_fermi_level_eV": 30.16, "binding_energy_shift_eV": -1.24, "initial_state_part_eV": -1.12, "screening_part_eV": -0.11, "counted_from": "the Fermi level", "reference_counted_from": "the Fermi level"}, "structure": {"cell": {"a": 7.539}, "sites": [["W", "2a", 0, 0, 0], ["Al", "24g", 0, 0.1869, 0.3075]], "relaxed_in": "r²SCAN", "starting_structure": "a calculated one from the Materials Project"}, "ground_state": {"method": "r²SCAN", "program": "our DFT code", "energy_above_hull_meV_per_atom": 17, "magnetic_order": "none"}, "run_times": {"this_property": ["VASP, r²SCAN ground state with its core levels, 2 runs: 26 s (1 atom, 24×24×24 k-mesh) and 86 s (13 atoms, 8×8×8 k-mesh) on 16 vCPUs (AMD EPYC).", "VASP, r²SCAN ΔSCF core-level binding energy from a ground state and a core-hole run, 2 runs: 2.5 min (52 atoms, 3×3×3 k-mesh) and 5.2 min (27 atoms, 4×4×4 k-mesh) on 16 vCPUs.", "Together these used 2.6 vCPU-hours.", "Its runs, timed or not, include those on its reference."]}}